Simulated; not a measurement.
{"formula": "Ce3PuO8", "space_group": "R-3m", "property": "band gap", "method": {"name": "HSE06, without phonons or spin–orbit coupling", "program": "dft", "known_error": "We have no test on such magnets, and in our tests on four magnetic dioxides of actinides HSE06 missed the measured gap by 0.3 eV on average."}, "notes": ["Whether the gap is direct is judged in the zone of the magnetic cell, which is twice as large as the crystal's primitive cell and folds its bands.", "Spin–orbit coupling, which is left out, splits a partly filled f shell, and may change this gap markedly.", "The remaining notes are on the crystal's structure and ground state.", "A partly filled 5f shell has several states in r²SCAN, and a calculation can end in one that is up to 0.1 eV per atom above the lowest, with another gap and another ranking of the magnetic orders.", "r²SCAN puts the filled 5f levels of plutonium too high and the empty ones too low, so the real gap may be much wider than r²SCAN's, as it was by 1.5 to 2 eV in our tests of three dioxides.", "r²SCAN can choose the wrong magnetic order, or give one to a crystal that really has none."], "caution": "The crystal's structure or ground state is in some doubt; see the notes after the results.", "values": {"band_gap_eV": 2.55, "gap_type": "indirect", "least_direct_gap_eV": 2.66, "band_gap_with_spin_orbit_eV": null}, "structure": {"cell": {"a": 3.833, "c": 37.686}, "sites": [["Ce", "3a", 0, 0, 0], ["Ce", "6c", 0, 0, 0.2498], ["Pu", "3b", 0, 0, 0.5], ["O", "6c", 0, 0, 0.0627], ["O", "6c", 0, 0, 0.1865], ["O", "6c", 0, 0, 0.3124], ["O", "6c", 0, 0, 0.4379]], "relaxed_in": "r²SCAN", "starting_structure": "a guess, made by putting other elements into another crystal's structure, and relaxing or resizing it with learned potentials"}, "ground_state": {"method": "r²SCAN", "program": "dft", "energy_above_hull_meV_per_atom": 0, "band_gap_eV": 0.97, "band_gap_with_spin_orbit_eV": 0.72, "magnetic_order": "antiferromagnetic", "kind_of_order_is_decided_in_this_method": false}, "notes_on_the_results": {"notes": ["HSE06 with spin–orbit coupling isn't set up here for magnets. The change that the coupling makes in r²SCAN would leave a gap of 2.31 eV, but what it does to this partly filled shell there needn't hold in HSE06.", "The remaining notes are on the crystal's structure and ground state.", "The ground state's moments on plutonium are the spins alone, without the orbital moments that spin–orbit coupling brings. The real moments on plutonium, and their order, may be quite different, or they may vanish.", "The magnetic order is undecided, since the states that were compared may fill their orbitals differently.", "Against the structure on which the magnetic orders were first compared, the lowest one's relaxation strains the crystal by up to 1.6%.", "A run with spin–orbit coupling can settle in several states, so it was started both afresh and from the saved density of a run without the coupling. The start from the density gives the values with the coupling, since it ended 21 meV per Pu atom below the fresh start, which had a gap of 0.27 eV. These starts can't rule out a still lower state. Each run that read the density was on the DFT code, and its time includes a repeat of the run that saved it."]}, "run_times": {"this_property": ["HSE06 single point with band energies, unfinished (24 atoms, 35 k-points, bands at 5 k-points, spin-polarised): 5.0 h on 16 vCPUs (Intel Xeon).", "PBEsol+U single point, 2 runs (24 atoms, 16 k-points, spin-polarised): 44 to 68 s each on 4 vCPUs (Intel Xeon).", "PBEsol+U single point (24 atoms, 16 k-points, spin-polarised): 59 s on 16 vCPUs (AMD EPYC).", "PBEsol+U search for the lowest filling of the orbitals (24 atoms, 16 k-points, spin-polarised, light settings): 7.7 min on 4 vCPUs (Intel Xeon).", "HSE06 single point with band energies (24 atoms, 35 k-points, bands at 5 k-points, spin-polarised): 2.1 h on 16 vCPUs (AMD EPYC).", "Together these used 114 vCPU-hours."]}}